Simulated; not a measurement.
{"formula": "Ti4CN3", "space_group": "R-3m", "property": "surface energy and work function", "of": {"face": "(0 0 0 1)", "terminations": ["half a plane of Ti, with N at 1.21 Å and Ti at 2.42 Å beneath it as cut", "half a plane of Ti, with N at 1.22 Å and Ti at 2.49 Å beneath it as cut"]}, "method": {"name": "r²SCAN on a slab", "program": "dft", "known_error": "In our r²SCAN tests, work functions were 0.2 eV too low on average and up to 0.7 (37 faces of 16 crystals), and five elements' mean surface energies within 21% of measurement; compounds' are untested."}, "notes": ["The surface stress is rough: in our test on one face of a metal, it went from 0.8 to 1.9 N/m with the mesh and the thickness.", "The cut leaves half of one plane on each side, and a face that ends in a whole plane can have very different values.", "The cut breaks 63.8 Ti–Ti (2.98 to 3.04 Å) and 38.3 Ti–N (2.12 Å) bonds per nm², for the two new faces together.", "The slab's two sides differ, so its energy and stress are their means, and any pair of numbers is in the order of the terminations.", "The slab is bare and stoichiometric. A learned potential (PET-OMat) chose its cut and starting positions, from which r²SCAN relaxed it, with its middle held. A reconstruction may have been missed, and no other thickness was tried."], "structure": {"cell": {"a": 3.008, "c": 29.523}, "sites": [["Ti", "6c", 0, 0, 0.1257], ["Ti", "6c", 0, 0, 0.3748], ["C", "3a", 0, 0, 0], ["N", "3b", 0, 0, 0.5], ["N", "6c", 0, 0, 0.2488]], "relaxed_in": "r²SCAN", "starting_structure": "a calculated one from the Materials Project", "slab": {"atoms": 32, "thickness_A": 19.7, "surface_cell": {"a": 3.01, "b": 5.21, "gamma": 90.0}}}, "values": {"mean_surface_energy_J_per_m2": 3.37, "work_function_eV": [3.71, 3.67], "mean_tensile_surface_stress_averaged_over_directions_N_per_m": -0.5, "outer_atoms_move_out_from_slab_middle_A": [{"Ti": -0.27}, {"Ti": -0.3}]}, "ground_state": {"method": "r²SCAN", "program": "dft", "energy_above_hull_meV_per_atom": 11, "magnetic_order": "none"}, "run_times": {"this_property": ["The learned potential PET-OMat, first guess at the structure, which DFT may not use (8 atoms): 15 s on 4 vCPUs (Intel Xeon).", "The learned potential PET-OMat, screening and relaxations of candidate slabs, 3 runs (at most 112 atoms): from 31 s (1 face) to 2.8 min (13 faces) on 16 vCPUs (AMD EPYC), summing to 4.1 min.", "r²SCAN relaxation in a fixed cell (40 atoms, 36 k-points, cell with vacuum, 7 steps): 47 s on 16 vCPUs (Intel Xeon).", "r²SCAN single point, 2 runs: 64 s (40 atoms, 90 k-points, cell with vacuum) and 98 s (8 atoms, 2,790 k-points) on 4 vCPUs.", "r²SCAN relaxation in a fixed cell, 4 runs (cell with vacuum): from 75 s (32 atoms, 84 k-points, 5 steps) to 3.0 min (80 atoms, 24 k-points, 6 steps) on 16 vCPUs (AMD EPYC), summing to 7.4 min.", "r²SCAN single point, 6 runs: from 37 s (16 atoms, 1,260 k-points) to 2.7 min (80 atoms, 45 k-points, cell with vacuum) on 16 vCPUs (AMD EPYC), summing to 8.6 min.", "r²SCAN single point (8 atoms, 2,520 k-points): 56 s on 4 vCPUs (AMD EPYC).", "Together these used 5.8 vCPU-hours.", "These runs were for 5 cuts of its faces together."]}}